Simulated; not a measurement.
{"formula": "Ag3InF8", "space_group": "P1", "property": "Bader charges", "method": {"name": "r²SCAN, with Bader's analysis of the density", "program": "our DFT code", "known_error": "In our tests on over 100 crystals, our DFT code's and VASP's mean charges of an element differed by 0.01 e in the median, and by about 0.3 e at most, in perchlorates, where our DFT code's match a calculation with all the electrons."}, "notes": ["Sites are numbered by element in the order of the structure's list, and are given only where an element's atoms differ by 0.05 e or more.", "A Bader charge is not an oxidation state: in a salt it's usually smaller, and in an alloy it also counts how the atoms share the space.", "Our own script averages the atoms' charges, and gives any maximum of the density on a bond between two like atoms of a non-metal or metalloid to those atoms.", "The remaining notes are on the crystal's structure and ground state.", "r²SCAN can choose the wrong magnetic order, or give one to a crystal that really has none."], "caution": "The crystal's structure or ground state is in some doubt; see the notes after the results.", "values": {"mean_charges_e": {"Ag": 1.13, "In": 2.17, "F": -0.7}, "charges_of_unlike_sites_e": {"Ag1": 0.99, "Ag2": 1.24, "Ag3": 1.16, "F1": -0.71, "F2": -0.64, "F3": -0.74, "F4": -0.69, "F5": -0.75, "F6": -0.71, "F7": -0.7, "F8": -0.63}, "mean_basin_volumes_Å3": {"Ag": 18.0, "In": 11.5, "F": 15.6}}, "structure": {"cell": {"a": 5.51, "b": 6.142, "c": 6.743, "alpha": 88.45, "beta": 87.12, "gamma": 63.69}, "sites": [["Ag", "1a", 0, 0, 0], ["Ag", "1a", 0.0008, 0.4886, 0.2507], ["Ag", "1a", 0.4933, 0.9981, 0.4943], ["In", "1a", 0.9852, 0.5216, 0.7461], ["F", "1a", 0.1884, 0.134, 0.7388], ["F", "1a", 0.2015, 0.1057, 0.2588], ["F", "1a", 0.222, 0.5729, 0.9437], ["F", "1a", 0.2361, 0.4817, 0.491], ["F", "1a", 0.7013, 0.551, 0.553], ["F", "1a", 0.7846, 0.9071, 0.7342], ["F", "1a", 0.7941, 0.4547, 0.0036], ["F", "1a", 0.7974, 0.8773, 0.2523]], "relaxed_in": "r²SCAN", "starting_structure": "a calculated one from the Alexandria database"}, "ground_state": {"method": "r²SCAN", "program": "our DFT code", "energy_above_hull_meV_per_atom": 78, "magnetic_order": "antiferromagnetic"}, "notes_on_the_results": {"notes": ["The basins leave out 7% of the cell, where the density is under 0.001 electrons per bohr³.", "The remaining notes are on the crystal's structure and ground state.", "The crystal's relaxation began in space group C222 with 12 atoms in the primitive cell, and didn't keep that symmetry.", "Without a U, the gap in r²SCAN of a compound with moments on an open d shell can be several times too narrow."]}, "run_times": {"this_property": ["Our DFT code, r²SCAN single point with Bader charges (24 atoms, 288 k-points, spin-polarised): 3.5 min on 16 vCPUs (AMD EPYC)."]}}